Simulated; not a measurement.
{"formula": "CsLu7Se11", "space_group": "Cmce", "property": "relaxed structure and ground state", "method": {"name": "PBEsol", "program": "VASP 6.6.1", "in_general": "The crystal is relaxed with density functional theory in VASP, a plane-wave PAW code, using PBEsol, a GGA functional, with spin. DFT starts from a learned potential's guess (PET-MAD or PET-OMat) where that lies near the starting structure, and from the starting structure too where the guess goes far. A few collinear magnetic orders are tried wherever a moment survives, and the relaxation keeps the starting symmetry unless such an order lowers it. All this is at 0 K, for perfectly ordered crystals, without zero-point energy, spin–orbit coupling, a Hubbard U or long-range dispersion forces. VASP gives the energies, forces and stresses, and our own optimiser moves the atoms and the cell, with the stress corrected for the finite cutoff."}, "values": {"volume_Å3_per_atom": 27.75, "density_g_per_cm3": 7.01, "formation_energy_eV_per_atom": -1.788, "band_gap_eV": 1.28, "least_direct_gap_eV": 1.41, "magnetic_order": "none"}, "structure": {"cell": {"a": 15.792, "b": 13.763, "c": 19.408}, "sites": [["Cs", "8f", 0, 0.0842, 0.0992], ["Lu", "8c", 0.25, 0.25, 0], ["Lu", "8d", 0.3752, 0, 0], ["Lu", "8f", 0, 0.0941, 0.6744], ["Lu", "16g", 0.1267, 0.1737, 0.3289], ["Lu", "16g", 0.2468, 0.0823, 0.8404], ["Se", "8e", 0.25, 0.2591, 0.25], ["Se", "8f", 0, 0.0765, 0.4112], ["Se", "8f", 0, 0.2387, 0.2469], ["Se", "16g", 0.1238, 0.1645, 0.5818], ["Se", "16g", 0.1266, 0.1703, 0.9173], ["Se", "16g", 0.1287, 0.0015, 0.7469], ["Se", "16g", 0.2471, 0.0854, 0.4174]], "relaxed_in": "PBEsol", "starting_structure": "a measured one from the Crystallography Open Database", "before_relaxation": {"space_group": "Cmce", "cell": {"a": 15.849, "b": 13.858, "c": 19.509}, "sites": [["Cs", "8f", 0, 0.0869, 0.0931], ["Lu", "8c", 0.25, 0.25, 0], ["Lu", "8d", 0.3752, 0, 0], ["Lu", "8f", 0, 0.0953, 0.6754], ["Lu", "16g", 0.1266, 0.1742, 0.3281], ["Lu", "16g", 0.2456, 0.0816, 0.8405], ["Se", "8e", 0.25, 0.2606, 0.25], ["Se", "8f", 0, 0.0756, 0.4104], ["Se", "8f", 0, 0.237, 0.2459], ["Se", "16g", 0.1244, 0.1634, 0.5818], ["Se", "16g", 0.1264, 0.1703, 0.9175], ["Se", "16g", 0.1288, 0.0015, 0.7468], ["Se", "16g", 0.2468, 0.0861, 0.417]]}}, "measured": ["Measured at an unlisted temperature: a = 15.849 Å, b = 13.858 Å and c = 19.509 Å (Lin et al., Inorganic Chemistry, 2012; COD 4328907). The relaxed volume is 1.6% smaller. In the measured cell, the relaxed fractional coordinates put every atom within 0.13 Å of its measured place. One Cs atom's nearest Cs in the measured crystal lies at 4.36 Å, and in the relaxed one those two lie 4.49 Å apart. Either the calculation or the measurement may be at fault, since published coordinates are often much less sure than the cell."], "notes_on_the_results": {"notes": ["Relaxed CsLu₇Se₁₁: space group Cmce, 76 atoms in the primitive cell, 27.75 Å³ per atom, 7.01 g/cm³", "Neighbours: Cs has 11 Se at 3.57 to 4.23 Å. Lu1, Lu2, Lu3 and Lu4 have 6 Se at 2.70 to 2.89 Å [LuSe₆ octahedron, angles 84 to 97°]. Lu5 has 6 Se at 2.70 to 2.83 Å and 1 Lu at 3.51 Å [LuSe₆ octahedron, angles 85 to 96°]. Se1 has 4 Lu (2 at 2.74 and 2 at 2.80 Å). Se2 has 5 Lu (2 at 2.82, 1 at 2.88 and 2 at 2.89 Å). Se3 has 3 Lu (1 at 2.70 and 2 at 2.71 Å) and 1 Cs at 3.57 Å. Se4 and Se6 have 4 Lu at 2.77 to 2.83 Å and 1 Cs at 3.80 to 3.99 Å. Se5 has 3 Lu (1 at 2.70 and 2 at 2.75 Å) and 2 Cs at 4.05 and 4.23 Å. Se7 has 4 Lu at 2.75 to 2.83 Å and 1 Cs at 4.01 Å.", "Formation energy: −1.788 eV per atom, from bcc Cs (space group Im-3m), hcp Lu (space group P6_3/mmc) and trigonal Se (space group P3_121).", "Magnetism: no moments survive from a start with parallel spins.", "Band gap (PBEsol): 1.28 eV, indirect, from Γ to the zone-boundary point k = (1, 0, 0). The least direct gap is 1.41 eV, at Γ. Here k is in the reciprocal axes of the conventional cell."]}, "run_times": {"this_calculation": ["The learned potential PET-MAD, first guess at the structure, which DFT may not use (76 atoms): 16 s on 4 vCPUs (AMD EPYC).", "VASP, PBEsol single point, 2 runs (76 atoms): 33 min (16 k-points) and 36 min (4 k-points, spin-polarised, light settings) on 32 vCPUs.", "The learned potential PET-OMat, finite-difference Hessian to precondition DFT's relaxation (76 atoms): 23 s on 4 vCPUs (AMD EPYC).", "VASP, PBEsol relaxation (76 atoms, 4 k-points, 7 steps): 1.8 h on 32 vCPUs (AMD EPYC).", "VASP, PBEsol single point with band energies (76 atoms, 8 k-points, bands at 20 k-points): 71 min on 32 vCPUs (AMD EPYC).", "Together these used 134 vCPU-hours."]}}